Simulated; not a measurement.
{"formula": "CaCoTe2O8", "space_group": "Cmmm", "property": "altermagnetism and spin splitting", "method": {"name": "r²SCAN+U (U = 2.3 eV on Co)", "program": "dft", "known_error": "Its classing of a given order agreed with a second analysis for all 137 antiferromagnets in our tests, so it is as sure as the calculated order and structure."}, "notes": ["These values belong to the calculated collinear order, which may well not be the real one, and another order would have others.", "The values leave out spin–orbit coupling.", "The remaining notes are on the crystal's structure and ground state.", "In our tests on oxides, the gap in r²SCAN with a U missed measured ones by 0.5 eV on average, and was about as often too wide as too narrow.", "r²SCAN+U can choose the wrong magnetic order, or give one to a crystal that really has none."], "values": {"is_altermagnet": false, "largest_spin_moment_within_a_sphere_μB": 2.63}, "structure": {"cell": {"a": 6.622, "b": 7.125, "c": 6.241}, "sites": [["Ca", "2a", 0, 0, 0], ["Co", "2d", 0, 0, 0.5], ["Te", "4l", 0, 0.5, 0.2549], ["O", "4i", 0, 0.3264, 0], ["O", "4j", 0, 0.3153, 0.5], ["O", "8o", 0.2202, 0, 0.2642]], "relaxed_in": "r²SCAN+U (U = 2.3 eV on Co)", "starting_structure": "a calculated one from the Alexandria database"}, "ground_state": {"method": "r²SCAN+U", "program": "dft", "energy_above_hull_meV_per_atom": 109, "magnetic_order": "antiferromagnetic"}, "notes_on_the_results": {"notes": ["In the calculated order, spins are opposed in half of the Co–Co pairs at 4.86 Å and in none at 6.24 Å. The real crystal's pattern can be another.", "It isn't an altermagnet, since a translation takes one spin's atoms to the other's, which makes the two spins' bands the same at every k-point. None of the orders that were searched is one."]}}